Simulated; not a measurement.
{"formula": "V5Al8", "space_group": "Fmm2", "property": "magnetic ground state among collinear orders", "method": {"name": "r²SCAN", "program": "dft", "known_error": "On metals of V to Ni other than oxides and halides in our tests, it told rightly whether a magnet has a net moment or is an antiferromagnet in 82 of 96, made strong magnets' net moments 14% too large on average, and gave moments to 13 of 22 that have no magnetic order. Its competing phases and elements may have used any of our builds. Put on one zero, their energies agreed within 0.13 meV per atom in nine of ten, but about one magnetic run in fifty ended in another state."}, "notes": ["The moments are spins alone, and a site's is that within a sphere whose radius is about 0.4 of its atom's shortest bond.", "A label such as V4 counts that element's sites, in the structure's order.", "Plain r²SCAN's moments in the antiferromagnetic metals that we tested were about right where the measured ones are large, but 1 to 2 μB too high where those are about 2 μB or less. Plain r²SCAN also gives moments, small or large, to many metals that have no magnetic order.", "r²SCAN's large moments on V made several metals' volumes over 5% too large in our tests."], "caution": "Some of these results are doubtful; see the notes after them.", "values": {"magnetic_order": "antiferromagnetic", "kind_of_order_is_decided_in_this_method": true, "net_moment_μB_per_formula_unit": 0.0, "site_moments_μB": {"V4": [1.79, -1.79], "V3": [1.69, -1.69], "V1": [1.72, -1.72], "V5": [1.92, -1.92], "V2": [1.75, -1.75], "Al3": [0.04, -0.04], "Al4": [0.03, -0.03]}, "list_of_orders": [{"order": "the ground state's order (spins opposed in 2/3 of the V–V pairs at 2.60 Å, all at 2.80 Å and half at 4.27 Å)", "energy_meV_per_magnetic_atom": -100}, {"order": "spins opposed in none of the V–V pairs at 2.60 Å, all at 2.80 Å and all at 4.27 Å", "energy_meV_per_magnetic_atom": -53}, {"order": "spins opposed in all of the V–V pairs at 2.60 Å, 3/4 at 2.80 Å and 1/4 at 4.27 Å", "energy_meV_per_magnetic_atom": -39}, {"order": "spins opposed in none of the V–V pairs at 2.60 Å, all at 2.80 Å and none at 4.27 Å", "energy_meV_per_magnetic_atom": -38}, {"order": "parallel spins (0.7 to 1.2 μB on V)", "energy_meV_per_magnetic_atom": 0}]}, "structure": {"cell": {"a": 12.947, "b": 13.142, "c": 9.233}, "sites": [["V", "4a", 0, 0, 0], ["V", "4a", 0, 0, 0.3016], ["V", "8c", 0, 0.168, 0.4828], ["V", "8d", 0.1766, 0, 0.83], ["V", "16e", 0.1808, 0.1741, 0.6452], ["Al", "8c", 0, 0.1063, 0.7574], ["Al", "8c", 0, 0.1927, 0.1894], ["Al", "8d", 0.1119, 0, 0.5408], ["Al", "8d", 0.179, 0, 0.1297], ["Al", "16e", 0.1325, 0.1715, 0.9653], ["Al", "16e", 0.1715, 0.1488, 0.336]], "relaxed_in": "r²SCAN", "starting_structure": "a calculated one from the Materials Project"}, "ground_state": {"method": "r²SCAN", "program": "dft", "energy_above_hull_meV_per_atom": 44}, "notes_on_the_results": {"notes": ["By their coarse meshes of k-points, the list's energies can be several meV off.", "The crystal's relaxation began in space group I-43m with 26 atoms in the primitive cell, and didn't keep that symmetry.", "Learned potentials relaxed some other structures of this formula and put them higher, and DFT didn't calculate them, so one may still be lower.", "Spins are opposed in all of the V5–V5 pairs at 2.68 Å and in all of the V2–V3 pairs at 2.77 Å.", "This is the lowest state found from 47 collinear starts. The list's distances and energies, per V, are from rougher runs with fewer k-points, on the structure relaxed from parallel spins. With the two compared states relaxed and with the full k-points, this state lies 148 meV per V below parallel spins. The list leaves out further states, from −24 up.", "By our own fit to the orders' energies, the couplings compete. So a non-collinear order, which this search leaves out, is likely to be lower."]}}